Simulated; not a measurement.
{"material": "amorphous Si₅₅Ca₃₀Mg₁₅ oxide", "family": "silicate glasses and oxynitrides", "design": {"base": "Si", "second": "Mg", "second_percent": 15, "third": "Ca", "third_percent": 30, "fourth": null, "fourth_percent": 0, "nitrogen": 0}, "nominal_atomic_percent": {"Ca": 11.76, "Mg": 5.88, "O": 60.78, "Si": 21.57}, "method": "One cell of this glass, which learned potentials quenched from the melt and DFT then relaxed. One cell's values scatter about the glass's. Springs kept the hot anions from pairing. So fast a quench leaves more disorder than a real glass has, and the composition may really crystallise or unmix. VASP then calculated the cells in r²SCAN+rVV10 at one k-point, without spin. A cell counts as relaxed if no force is over 0.15 eV/Å. A learned potential proposes how the ions follow a strain or a field, and directions in which it slides are pinned. That can leave one cell's modulus a fifth too high. The moduli are Voigt's averages, an upper bound. Neighbours are counted within 1.32 times the cation's usual distance to its three nearest anions, and their means are over the cations. The mean bond length averages each kind of bond's median. The formation energy is from the elements' crystals and molecules, whose runs had their own cutoff and k-meshes, with no correction. The electrons' responses are plain r²SCAN's. The spectrum is of independent electrons on a finer mesh, with the empty bands raised by HSE06's shift. Tauc's line is fitted where α is 30,000 to 200,000 per cm, and no gap is given where it ends well below the cells' lowest transitions. The index is at 633 nm, from ε∞ in a finite field, with that spectrum's dispersion.", "check_against_measurements": {"summary": "Against measurements on dense films and bulk glasses of oxides and oxynitrides, this method's mean error, and its root-mean-square error in a change, were: density 1% low and 5% (45 cases); Young's modulus 18% low and 21% (29 cases); index 1% high and 3% (34 cases); dielectric constant κ 3% low and 37% (76 cases); Tauc gap 13% low and 23% (31 cases, and 1 with no value). Over amorphous materials of all sorts, they were 1% high and 2% for 50 bond lengths, and 1% high and 13% for 53 coordination numbers. No formation energy or thermal conductivity was compared.", "properties": {"density": {"bar": "met", "least_change_taken_as_resolved": "12%"}, "Young's modulus": {"bar": "missed, with an error in a change of 21% (23% among films), against a bar of 11% and 64% for predicting no change", "least_change_taken_as_resolved": "26%"}, "refractive index": {"bar": "missed, with an error in a change of 4.1% among films, against a bar of 3.5% and 19% for predicting no change", "least_change_taken_as_resolved": "7%"}, "dielectric constant κ": {"bar": "missed, with an error in a change of 37% (45% among films), against a bar of 15% and 90% for predicting no change", "least_change_taken_as_resolved": "45%"}, "Tauc gap": {"bar": "missed, with an error in a change of 23%, against a bar of 9% and 39% for predicting no change", "least_change_taken_as_resolved": "26%"}, "mean bond length": {"bar": "missed, with an error in a change of 2.7% among films, against a bar of 2% and 22% for predicting no change", "least_change_taken_as_resolved": "4%"}, "mean coordination number": {"bar": "missed, with an error in a change of 13% (15% among films), against a bar of 10% and 69% for predicting no change", "least_change_taken_as_resolved": "17%"}}}, "atoms_in_the_cell": {"Ca": 12, "Mg": 6, "O": 62, "Si": 22}, "density_g_per_cm3": 2.807, "youngs_modulus_gpa": 82.896, "mean_coordination": 4.75, "mean_bond_length_angstrom": 2.001, "formation_energy_ev_per_atom": -3.137, "static_dielectric_constant": 7.585, "refractive_index": 1.622, "tauc_gap_ev": 6.315, "bulk_modulus_gpa": 66.31, "shear_modulus_gpa": 32.089, "electronic_dielectric_constant": 2.591, "hse06_gap_between_levels_at_gamma_ev": 5.751, "failures": [], "structure_from_the_learned_potential": {"cubic_cell_side_angstrom": 11.002, "positions_angstrom": {"Ca": [[2.78, 7.286, 6.125], [0.811, 3.233, 7.368], [4.026, 0.531, 5.95], [1.571, 3.478, 0.2], [6.046, 5.543, 8.525], [2.63, 6.098, 2.655], [9.544, 5.407, 9.255], [10.403, 3.44, 3.438], [9.172, 0.641, 9.131], [5.591, 6.533, 4.303], [6.976, 5.364, 1.176], [9.307, 8.833, 0.315]], "Mg": [[3.65, 7.154, 9.289], [1.653, 8.532, 0.503], [5.354, 1.816, 1.774], [1.918, 0.401, 1.207], [10.511, 7.31, 3.417], [7.682, 0.896, 3.078]], "O": [[9.017, 9.552, 6.787], [6.753, 4.786, 3.441], [10.57, 2.752, 5.516], [6.334, 0.056, 1.919], [3.259, 1.827, 1.907], [3.629, 5.371, 4.836], [6.545, 9.339, 7.429], [2.099, 10.308, 4.657], [1.504, 0.988, 6.352], [10.51, 10.86, 4.963], [1.771, 3.907, 2.613], [3.061, 7.934, 3.826], [7.765, 7.744, 5.106], [7.607, 4.473, 9.955], [0.061, 5.028, 0.018], [3.266, 3.551, 6.869], [9.103, 2.497, 10.894], [6.728, 5.655, 6.234], [4.829, 7.278, 7.595], [9.038, 6.562, 0.386], [8.442, 9.441, 9.331], [0.274, 8.518, 10.097], [9.067, 8.544, 2.914], [5.634, 6.719, 10.559], [2.148, 7.804, 8.293], [9.436, 5.91, 5.988], [2.622, 10.325, 10.76], [2.819, 0.244, 8.297], [3.335, 2.685, 4.463], [0.986, 5.363, 6.756], [0.255, 1.261, 8.611], [4.734, 0.807, 10.005], [5.479, 3.542, 5.516], [5.523, 0.935, 7.428], [5.096, 8.862, 1.063], [10.004, 5.465, 2.605], [2.3, 3.104, 9.195], [0.61, 9.815, 7.745], [9.543, 0.003, 0.377], [6.537, 2.996, 0.774], [0.45, 7.352, 5.117], [8.033, 10.428, 4.521], [0.468, 7.212, 1.617], [4.431, 9.324, 9.046], [3.762, 5.299, 8.888], [4.19, 10.247, 3.177], [8.77, 1.125, 6.569], [7.123, 1.805, 9.436], [9.266, 1.746, 2.438], [4.914, 6.372, 2.073], [4.146, 9.374, 6.282], [8.089, 3.209, 5.143], [5.033, 3.156, 8.815], [3.149, 7.257, 0.312], [9.34, 3.494, 7.704], [1.783, 9.683, 2.161], [10.647, 7.344, 7.781], [1.213, 1.521, 3.654], [6.394, 8.776, 3.298], [6.296, 2.153, 3.526], [0.467, 1.719, 0.949], [8.037, 7.243, 7.78]], "Si": [[4.726, 7.289, 0.748], [5.596, 1.615, 8.83], [9.161, 2.762, 6.295], [5.496, 9.763, 2.32], [10.403, 6.022, 1.113], [7.556, 2.97, 10.535], [9.105, 10.77, 5.761], [2.754, 9.444, 3.424], [7.986, 6.574, 6.252], [0.992, 0.466, 4.891], [9.866, 1.441, 0.964], [3.921, 3.909, 5.42], [4.997, 8.872, 7.53], [2.43, 2.534, 3.121], [0.69, 8.373, 8.554], [3.647, 10.649, 9.588], [8.006, 8.899, 7.925], [10.937, 6.48, 6.375], [7.895, 8.85, 3.926], [1.25, 0.287, 7.876], [6.664, 3.49, 4.378], [3.546, 3.795, 8.504]]}}, "structure_relaxed_by_dft": {"cubic_cell_side_angstrom": 10.978, "positions_angstrom": {"Ca": [[2.774, 7.267, 6.112], [0.807, 3.241, 7.365], [4.009, 0.549, 5.935], [1.594, 3.493, 0.206], [6.031, 5.522, 8.495], [2.615, 6.094, 2.65], [9.524, 5.406, 9.243], [10.383, 3.447, 3.451], [9.156, 0.62, 9.122], [5.569, 6.528, 4.292], [6.972, 5.354, 1.175], [9.27, 8.815, 0.324]], "Mg": [[3.646, 7.136, 9.263], [1.645, 8.514, 0.502], [5.34, 1.815, 1.772], [1.918, 0.399, 1.191], [10.482, 7.301, 3.404], [7.674, 0.906, 3.069]], "O": [[9.006, 9.518, 6.78], [6.734, 4.786, 3.441], [10.556, 2.727, 5.516], [6.335, 0.053, 1.907], [3.254, 1.832, 1.89], [3.618, 5.358, 4.82], [6.535, 9.292, 7.387], [2.085, 10.29, 4.66], [1.501, 1.003, 6.347], [10.478, 10.839, 4.958], [1.766, 3.916, 2.614], [3.073, 7.92, 3.827], [7.752, 7.722, 5.094], [7.59, 4.471, 9.928], [0.069, 5.019, 0.01], [3.253, 3.538, 6.86], [9.096, 2.501, 10.868], [6.707, 5.629, 6.212], [4.802, 7.248, 7.551], [9.017, 6.549, 0.385], [8.4, 9.41, 9.323], [0.255, 8.498, 10.08], [9.038, 8.535, 2.897], [5.615, 6.715, 10.512], [2.143, 7.797, 8.28], [9.424, 5.887, 5.955], [2.614, 10.281, 10.732], [2.817, 0.238, 8.279], [3.327, 2.675, 4.454], [1.006, 5.358, 6.717], [0.245, 1.273, 8.603], [4.735, 0.794, 9.984], [5.468, 3.525, 5.52], [5.52, 0.905, 7.408], [5.063, 8.843, 1.062], [9.975, 5.454, 2.601], [2.303, 3.066, 9.183], [0.595, 9.804, 7.733], [9.534, 0.006, 0.381], [6.528, 2.994, 0.774], [0.447, 7.36, 5.099], [8.003, 10.408, 4.52], [0.477, 7.194, 1.619], [4.432, 9.29, 9.017], [3.747, 5.277, 8.885], [4.18, 10.244, 3.174], [8.745, 1.124, 6.577], [7.122, 1.796, 9.411], [9.257, 1.758, 2.438], [4.902, 6.343, 2.057], [4.128, 9.366, 6.256], [8.077, 3.199, 5.133], [5.033, 3.139, 8.79], [3.13, 7.231, 0.303], [9.322, 3.512, 7.695], [1.777, 9.665, 2.162], [10.623, 7.325, 7.758], [1.204, 1.525, 3.644], [6.366, 8.753, 3.297], [6.278, 2.149, 3.519], [0.484, 1.731, 0.943], [8.027, 7.205, 7.763]], "Si": [[4.708, 7.268, 0.738], [5.597, 1.596, 8.807], [9.141, 2.757, 6.294], [5.48, 9.746, 2.313], [10.385, 6.008, 1.11], [7.548, 2.967, 10.508], [9.078, 10.746, 5.763], [2.747, 9.431, 3.429], [7.971, 6.542, 6.23], [0.979, 0.48, 4.887], [9.86, 1.45, 0.963], [3.91, 3.895, 5.412], [4.984, 8.846, 7.494], [2.422, 2.533, 3.11], [0.679, 8.36, 8.537], [3.647, 10.613, 9.565], [7.989, 8.862, 7.909], [10.918, 6.47, 6.35], [7.869, 8.835, 3.922], [1.244, 0.298, 7.866], [6.649, 3.483, 4.375], [3.542, 3.772, 8.493]]}}, "run_times": ["melt and quench on the learned potential PET-MAD-S 1.6 (with VASP's single points, to correct its pressure), 6 runs (102 atoms): 8,288 to 9,373 s each on 4 vCPUs (AMD EPYC).", "r²SCAN+rVV10 relaxation in VASP, 6 runs (102 atoms): 305 to 714 s each on 16 vCPUs (AMD EPYC, Intel Xeon).", "r²SCAN response to a field in VASP, 4 runs (102 atoms): 873 to 1,743 s each on 16 vCPUs (AMD EPYC, Intel Xeon).", "r²SCAN+rVV10 force constants in VASP, 4 runs (102 atoms): 636 to 1,038 s each on 16 vCPUs (AMD EPYC).", "r²SCAN+rVV10 elastic constants in VASP, 6 runs (102 atoms): 968 to 1,094 s each on 16 vCPUs (AMD EPYC, Intel Xeon).", "HSE06 levels in VASP, 4 runs (102 atoms): 175 to 229 s each on 16 vCPUs (AMD EPYC).", "r²SCAN optical spectrum in VASP, 4 runs (102 atoms): 714 to 1,046 s each on 16 vCPUs (AMD EPYC)."]}